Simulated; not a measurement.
{"formula": "NpH3CPO5", "space_group": "P-1", "property": "altermagnetism and spin splitting", "method": {"name": "r²SCAN+rVV10", "program": "dft", "known_error": "Its classing of a given order agreed with a second analysis for all 137 antiferromagnets in our tests, so it is as sure as the calculated order and structure."}, "notes": ["These values belong to the calculated collinear order, which may well not be the real one, and another order would have others.", "The values leave out spin–orbit coupling.", "The remaining notes are on the crystal's structure and ground state.", "A partly filled 5f shell has several states in r²SCAN, and a calculation can end in one that is up to 0.1 eV per atom above the lowest, with another gap and another ranking of the magnetic orders.", "The moments on neptunium are the spins alone, without the orbital moment, which opposes the spin and is usually as large or larger. The real moments on neptunium, and their order, may be quite different, or they may vanish.", "r²SCAN puts the filled 5f levels of neptunium too high and the empty ones too low, so the real gap may be much wider than r²SCAN's, as it was by 1.5 to 2 eV in our tests of three dioxides.", "With spin–orbit coupling a gap in r²SCAN+rVV10 is usually too narrow, so it needn't be nearer the real one than the gap without.", "r²SCAN+rVV10 can choose the wrong magnetic order, or give one to a crystal that really has none."], "structure": {"cell": {"a": 6.244, "b": 6.67, "c": 7.059, "alpha": 90.68, "beta": 100.65, "gamma": 97.5}, "sites": [["Np", "2i", 0.0222, 0.3541, 0.253], ["H", "2i", 0.4081, 0.0831, 0.6895], ["H", "2i", 0.4194, 0.1219, 0.9415], ["H", "2i", 0.4529, 0.3334, 0.7942], ["C", "2i", 0.3677, 0.1806, 0.7993], ["P", "2i", 0.0806, 0.1905, 0.7594], ["O", "2i", 0.014, 0.3168, 0.5809], ["O", "2i", 0.026, 0.32, 0.923], ["O", "2i", 0.0511, 0.0197, 0.2592], ["O", "2i", 0.2642, 0.7013, 0.7983], ["O", "2i", 0.308, 0.4112, 0.3048]], "relaxed_in": "r²SCAN+rVV10", "starting_structure": "a measured one from the Crystallography Open Database"}, "values": {"is_altermagnet": false, "largest_spin_moment_within_a_sphere_μB": 0.77}, "ground_state": {"method": "r²SCAN+rVV10", "program": "dft", "energy_above_hull_meV_per_atom": 210, "magnetic_order": "antiferromagnetic"}, "notes_on_the_results": {"notes": ["In the calculated order, spins are opposed in all of the Np–Np pairs at 4.05 Å and in all at 4.07 Å. The real crystal's pattern can be another.", "It isn't an altermagnet, since an inversion takes one spin's atoms to the other's, which makes the two spins' bands the same at every k-point. None of the orders that were searched is one."]}}